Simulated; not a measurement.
{"series": "Interstitials at the intrinsic stacking fault on (1 1 1) in fcc Co", "what_changes": "the guest", "about": "These values are gathered from the members' own records, and the series may have further members that aren't given here. A pair of members is compared in the methods that have both. The methods disagree on it if two put it in opposite orders, each by more than any stated margin, and it's otherwise too close to tell if one is within that margin. Signs are counted likewise. A percentage is null where the mean size is within the margin. Agreement between methods doesn't show that they're right.", "quantities": [{"quantity": "the segregation energy on the lowest site found in the fault's own layers, in eV", "methods_and_checks": ["Each energy is against a site far from the fault, and is negative where the fault binds the guest. These segregation energies haven't been checked against measurements."], "members": [{"member": "interstitial H"}, {"member": "interstitial He"}, {"member": "interstitial B"}, {"member": "interstitial C"}, {"member": "interstitial N"}, {"member": "interstitial O"}, {"member": "interstitial F"}]}]}